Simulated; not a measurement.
{"step": "Ru(cod)(CO)3* → Ru(cod)(CO)2* + CO*", "abbreviations": {"cod": "1,5-cyclooctadiene, C8H12"}, "face": "Ru(0001)", "about": "Part of a network of reactions for the thermal atomic layer deposition of Ru on itself. The slab was cut from the crystal at rev-vdW-DF2's lattice (a = 2.711, c = 4.276 Å), and is 6.4 Å thick, with its lowest 50% of atoms held. In rev-vdW-DF2's tests of this slab with Cl, CO and an adatom, a finer k-mesh than the energies' moved an energy of adsorption by up to 0.01 eV (0.5%), a wider cell (where the site was the same) by 0.01 eV (0.6%), and more held layers by 0.07 eV (3.3%), where the percentages are of those energies' mean size.", "method": "Plane-wave PAW DFT in our DFT code. rev-vdW-DF2 made the structures and vibrations, from starts that learned potentials proposed, and r²SCAN+rVV10, optB88-vdW and RPBE are single points on those structures. optB88-vdW is close kin to rev-vdW-DF2, so their agreement shows little, and RPBE has no dispersion, so it binds large fragments too weakly. A star marks what is adsorbed. Each fragment is alone in its cell on a clean face, where a film that grows is crowded and rough. Energies are electronic, with no zero-point energy unless they say so. The slab is Ru100, with its lowest 50 atoms held, in a cell of 1.59 nm² by 25 Å, with a dipole correction. Its k-mesh is 2×2 shifted for structures and 3×3 shifted for energies, which are extrapolated from a Gaussian smearing of 0.2 eV. Each energy had a search for lower electronic states. rev-vdW-DF2's also tested for a magnet, and the other methods have spin only where it found one. Wavenumbers are with the slab held still, so by the reduced mass the stretch of a bond to one of its atoms is too low, by up to about half where that atom is much the lighter. Reactants and products are each at their lowest found, and apart, from runs that aren't among those timed here. For a metal complex that any cycle doses, a whole silane, H2, O2, O3 and N2O, that is only among the forms in which it lands from the gas. Free molecules and solids were relaxed in rev-vdW-DF2 too, in cells and meshes of their own, and each method has one cutoff for them and the slab. Atoms count as bonded within 1.22 times the sum of their covalent radii plus 0.1 Å, and hollows of different stacking aren't told apart.", "search": "The learned potential PET-MAD began 18 scans and 40 guesses with the bonds half made, and refined the lowest, which it also tried at 24 other places. Another learned potential climbed from 32 copies of the lowest tops. DFT tried 3 of the lowest paths, and a lower one may exist. Moves between sites and conformers are taken to be faster than the step. One calculator jumped between all these structures, which is the likely cause of any warning on its trajectory's energy.", "known_errors": ["Against 15 barriers of small molecules on Ru, Rh, Ir and NiAl, derived from measurements (three are those of functionals that match molecular beams, one of them RPBE), the mean absolute error was 0.41 eV (46% of the mean size) in rev-vdW-DF2, 0.50 (55%) in r²SCAN+rVV10, 0.35 (39%) in optB88-vdW and 0.16 (18%) in RPBE. On average rev-vdW-DF2 put the 7 from the gas 0.56 eV (77%) too low, the 5 splittings on the surface 0.29 eV (31%) too low and the 3 recombinations 0.28 eV (22%) too high. In rev-vdW-DF2, 29 differences between them of over 0.2 eV (0.87 on average) were 58% off, and 86% had the right sign. So rev-vdW-DF2 missed our pass mark (0.2 eV and 25%, with differences under 50% off and 85% right in sign). RPBE met it. Trends between faces are barely tested. No measured case had a halogen, a precursor or a large ligand, or was on Mo or a silicide.", "In all 26 whole reactions that were checked against tabulated enthalpies (of metal halides, carbonyls and RuO₄), all four methods put the way from the gaseous precursor to the film too far uphill, by a mean 1.6 to 1.9 eV a molecule (47% to 57% of the mean size). Their spread doesn't show this error, and how it's shared among the steps is unknown.", "A random 162 steps were searched again on PET-MAD alone, about three times as hard and from another seed. In rev-vdW-DF2 its top was over 0.1 eV lower (about 14% of a typical barrier) in 24, and that much higher in 11. Only 10 of the lower ones were converged saddles that lead to the products, and those were at most 0.5 eV lower.", "As a test of the program alone, VASP made r²SCAN+rVV10 single points on the same structures for 1099 steps of smaller fragments without spin. Its barriers differed from our DFT code's by a mean 0.004 eV (0.6% of their mean size), and by at most 0.03."], "outcome": "The top is a saddle that was converged on DFT's forces, with a negative curvature along its mode. DFT relaxations from its two sides gave the structures before and after it. Those could stop at 0.05 eV/Å, so either may be a shelf and no true minimum. The saddle's mode hardly changes the reacting Ru–O distance, so it's mainly another motion, such as a turn, a slide or an approach to the slab.", "top_above_the_reactants_eV": {"rev-vdW-DF2": 0.06, "r²SCAN+rVV10": 0.07, "optB88-vdW": -0.02, "RPBE": -0.11, "range": "0.18 eV, of values near zero (0.09 eV without RPBE)"}, "top_above_the_free_molecule_eV": {"rev-vdW-DF2": -4.05, "r²SCAN+rVV10": -4.71, "optB88-vdW": -3.96, "RPBE": -1.45, "range": "3.26 eV, 92% of their mean size (0.75 eV without RPBE)", "signs": "agree"}, "reaction_energy_eV": {"rev-vdW-DF2": -0.42, "r²SCAN+rVV10": -0.41, "optB88-vdW": -0.45, "RPBE": -0.8, "range": "0.39 eV, 75% of their mean size (0.04 eV without RPBE)", "signs": "agree"}, "rates": {"about": "By transition-state theory, at kT/h over the highest in free energy of the top and the two sides, with no tunnelling, diffusion or count of equivalent paths. Where two fragments meet, a constant is per site, and is to be multiplied by both coverages. The adsorbate's atoms vibrate harmonically on a rigid slab, with imaginary modes and those under 50 cm⁻¹ raised to that, which understates the entropy of what is loosely bound.", "°C": [200, 300, 400], "forward": {"rev-vdW-DF2_zero_point_change_to_the_top_eV": 0.01, "rev-vdW-DF2_prefactor_over_the_top_at_300_°C_per_s": "1.6e+13", "log10_rate_constant_per_s": {"rev-vdW-DF2": [12.4, 12.5, 12.7], "r²SCAN+rVV10": [12.2, 12.4, 12.6], "optB88-vdW": [13.0, 13.1, 13.1], "RPBE": [13.0, 13.1, 13.1], "range": [0.8, 0.7, 0.5], "range_without_RPBE": [0.8, 0.7, 0.5]}}, "backward": {"rev-vdW-DF2_zero_point_change_to_the_top_eV": 0.0, "rev-vdW-DF2_prefactor_over_the_top_at_300_°C_per_s": "1.1e+12", "log10_rate_constant_per_s": {"rev-vdW-DF2": [6.9, 7.8, 8.4], "r²SCAN+rVV10": [6.9, 7.8, 8.5], "optB88-vdW": [7.3, 8.1, 8.7], "RPBE": [3.5, 5.0, 6.1], "range": [3.8, 3.1, 2.6], "range_without_RPBE": [0.4, 0.3, 0.3]}}, "from_the_gas": {"about": "Of an ideal gas that is trapped at every collision, and then either leaves or takes this step, on 15 sites a nm².", "collisions_per_site_and_s_at_10_Pa": [4700.0, 4300.0, 4000.0], "log10_chance_per_collision": {"rev-vdW-DF2": [0.0, 0.0, 0.0], "r²SCAN+rVV10": [0.0, 0.0, 0.0], "optB88-vdW": [0.0, 0.0, 0.0], "RPBE": [0.0, 0.0, 0.0], "range": [0.0, 0.0, 0.0], "range_without_RPBE": [0.0, 0.0, 0.0]}}}, "in_rev-vdW-DF2": {"apart": {"Ru(cod)(CO)3*": "Ru to 2 Ru; C to 3 Ru (×2); C to 2 Ru; O to 1 Ru", "Ru(cod)(CO)2*": "Ru to 3 Ru; C to 3 Ru (×2); O to 1 Ru (×2)", "CO*": "C to 1 Ru"}, "along_the_path": {"before": {"eV_against_the_top_on_the_structures_mesh": -0.05, "parting_Ru1–O27_Å": 2.37, "bonded": "Ru to 3 Ru; C to 1 Ru; C to 2 Ru; O to 1 Ru; C to 3 Ru"}, "top": {"eV_against_the_top_on_the_structures_mesh": 0.0, "parting_Ru1–O27_Å": 2.5, "bonded": "Ru to 3 Ru; C to 1 Ru; C to 2 Ru; C to 3 Ru"}, "after": {"eV_against_the_top_on_the_structures_mesh": -0.25, "parting_Ru1–O27_Å": 3.91, "bonded": "Ru to 3 Ru; C to 3 Ru (×3); O to 1 Ru (×2)"}}, "at_the_top": {"bonds_to_the_slab_Å": {"Ru1–Ru(s)": [2.75, 2.8, 2.82], "C22–Ru(s)": [1.97], "C24–Ru(s)": [1.99, 2.54], "C26–Ru(s)": [2.04, 2.05, 2.14]}, "own_bonds_Å": {"Ru1–C2": 2.31, "Ru1–C4": 2.31, "C2–C4": 1.39, "C4–C6": 1.52, "C6–C9": 1.54, "Ru1–C12": 2.32, "C9–C12": 1.5, "Ru1–C14": 2.3, "C12–C14": 1.39, "C14–C16": 1.51, "C2–C19": 1.5, "C16–C19": 1.54, "Ru1–C22": 2.12, "C22–O23": 1.2, "Ru1–C24": 1.98, "C24–O25": 1.24, "C26–O27": 1.24}, "bader_charge_e": -0.91, "bader_charges_e": {"Ru1": 0.64, "C2": -0.09, "C4": -0.08, "C6": 0.05, "C9": 0.05, "C12": -0.1, "C14": -0.1, "C16": 0.06, "C19": 0.06, "C22": 0.68, "O23": -1.12, "C24": 0.53, "O25": -1.11, "C26": 0.43, "O27": -1.08}, "work_function_eV": {"clean": 5.29, "with_it": 4.51}, "d_band_centre_of_the_bonded_atoms_when_clean_eV": -1.46, "largest_move_of_a_slab_atom_Å": 0.14, "wavenumbers_cm-1": "41i 38 53 64 82 106 127 148 163 175 194 203 215 225 235 249 259 277 290 327 337 369 377 392 408 426 446 465 487 496 546 601 670 678 763 785 817 828 849 860 881 956 962 979 998 1008 1057 1090 1155 1166 1173 1213 1222 1238 1286 1291 1324 1331 1361 1367 1422 1424 1437 1444 1462 1472 1495 1512 1692 2902 2910 2920 2947 2953 2970 2985 2996 3007 3013 3070 3079", "structure_Å": "Ru1 0.00 0.00 2.39; C2 0.38 0.81 4.51; H3 0.69 1.84 4.34; C4 -0.98 0.54 4.40; H5 -1.63 1.37 4.13; C6 -1.66 -0.63 5.10; H7 -2.68 -0.32 5.38; H8 -1.13 -0.84 6.04; C9 -1.75 -1.91 4.24; H10 -1.81 -2.81 4.88; H11 -2.69 -1.90 3.66; C12 -0.61 -2.06 3.28; H13 -0.84 -2.65 2.38; C14 0.73 -1.84 3.56; H15 1.46 -2.24 2.84; C16 1.26 -1.54 4.95; H17 0.61 -2.03 5.69; H18 2.25 -2.01 5.05; C19 1.38 -0.03 5.25; H20 1.28 0.15 6.33; H21 2.39 0.31 4.96; C22 -0.17 2.08 2.02; O23 -0.43 3.03 2.69; C24 -1.88 -0.10 1.77; O25 -3.03 0.22 2.13; C26 2.73 -0.08 1.37; O27 2.48 0.21 2.54; Ru(s) -1.27 -0.86 0.04; Ru(s) 1.35 -0.85 0.06; Ru(s) 0.06 1.57 0.13; Ru(s) -2.71 1.53 0.01; Ru(s) 4.14 -0.84 0.09; Ru(s) 2.78 1.59 0.04"}}, "notes": ["Whatever has over nine atoms other than H is in a wider cell than the rest. Each energy is taken against its own cell's clean slab.", "In RPBE the top lies below the reactants or the products, so the barrier is only the rise to the higher of those."], "notes_on_the_results": {"doubts": ["Ru(cod)(CO)3* has a ligand that touches its Ru only by another atom than the usual C, which is 2.65 Å away.", "Ru(cod)(CO)3* has a ligand that touches its Ru only by another atom than the usual C, which is 2.76 Å away."]}, "run_times": ["a search for a fragment's poses with the learned potential PET-MAD (127 atoms): 1,693 s on 16 vCPUs (Intel Xeon).", "a search for a step's saddles with the learned potential PET-MAD (127 atoms): 1,681 s on 16 vCPUs (Intel Xeon).", "rev-vdW-DF2 search for a saddle and its ends in our DFT code, with the learned potential PET-MAD choosing the steps, 2 runs (127 atoms): 777 to 4,771 s each on 16 vCPUs (AMD EPYC, Intel Xeon).", "rev-vdW-DF2 relaxation of a slab in our DFT code (100 atoms): 82 s on 16 vCPUs (AMD EPYC).", "rev-vdW-DF2 single point on a slab in our DFT code, with a search for lower electronic states, 2 runs (100 atoms): 47 to 779 s each on 16 vCPUs (AMD EPYC).", "r²SCAN+rVV10 single point on a slab in our DFT code, with a search for lower electronic states, 2 runs (100 to 127 atoms): 266 to 424 s each on 16 vCPUs (AMD EPYC).", "optB88-vdW single point on a slab in our DFT code, with a search for lower electronic states, 2 runs (100 to 127 atoms): 78 to 131 s each on 16 vCPUs (AMD EPYC).", "RPBE single point on a slab in our DFT code, with a search for lower electronic states, 2 runs (100 to 127 atoms): 54 to 191 s each on 16 vCPUs (AMD EPYC).", "searches for saddles and their ends with a learned potential, and not DFT (127 atoms): 11 s on one shared H100.", "a run of our DFT code that needed more memory (127 atoms): 1,257 s on 16 vCPUs (AMD EPYC).", "rev-vdW-DF2 single point on a slab in our DFT code, with a search for lower electronic states (127 atoms): 735 s on 32 vCPUs (AMD EPYC).", "rev-vdW-DF2 force constants of an adsorbate by finite differences in our DFT code, 5 runs (127 atoms): 1,009 to 3,405 s each on 16 vCPUs (AMD EPYC, Intel Xeon)."]}